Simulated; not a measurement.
{"subject": "Diffusion of one Cu adatom on Cu(100) with Ir in a quarter of its top layer", "series": ["Adatoms on Cu(100) with Ir in a quarter of its top layer, in which the adatom changes", "Cu adatoms on Cu(100), with a solute in a quarter of its top layer, in which the solute changes"], "substrate": "The cell has Cu₇₆Ir₄ and one adatom, in 10.07 × 10.07 Å at 90°, and is 22.6 Å high. It was cut from the fcc crystal (a = 3.561 Å in r²SCAN+rVV10), with close-packed rows along x, and its lowest 32 atoms are held. The added element's arrangement is a chosen model, p(2×2), and wasn't compared with others, such as mixed, clustered or misfitted ones. The clean slab was relaxed in each semilocal method, also from one random shake, which found nothing lower by over 0.02 eV. The lowest site's slab was also relaxed without its adatom. It ended under that clean slab, by 0.29 eV in r²SCAN+rVV10 (with atoms moved by up to 1.3 Å), 0.24 eV in PBEsol (with atoms moved by up to 1.3 Å) and 0.19 eV in RPBE (with atoms moved by up to 1.4 Å). So there adsorption energies count from that reconstructed layer, which this cell's size may select, and whose arrangement the site may or may not share. The clean surface's other values, the changes from it and the names of places are of the first structure. No other reconstruction was tried, whatever the real face does.", "method": {"r²SCAN+rVV10": "Plane-wave PAW in the DFT code, with a cutoff of 570 eV (the middle of a smooth one), 3 × 3 k-points centred on Γ, Gaussian smearing of 0.15 eV extrapolated to zero, and a dipole correction. Sites and saddles were run without spin, unless a test of each found a lower magnetic state. Each site and saddle is converged to 0.03 eV/Å on DFT's own forces, and each saddle's DFT curvature along its path is negative or nearly zero, unless a doubt says otherwise. Forces had an SCF tolerance of 1e-6 eV an atom, which is looser than the default. Each energy had the default, and the program's search for lower electronic states.", "PBEsol": "Converged in the same way at its own lattice constant (+0.1%), with a cutoff of 420 eV. Its points began at r²SCAN+rVV10's, and it had no search of its own for other sites or paths.", "RPBE": "Converged in the same way at its own lattice constant (+3.2%), with a cutoff of 420 eV. r²SCAN+rVV10's points didn't give its barriers, so it had a search of its own, from those paths.", "search": "The learned potential PET-MAD-S v1.6.0, corrected to this case's 41 r²SCAN+rVV10 points, proposed the structures. From 9 unlike places it found 5 sites and traced 49 paths between sites, and 6 exchanges with one surface atom, of which DFT followed the lowest if it came within about 0.6 eV of the hops. Every energy here is DFT's, but which sites a saddle joins, and the stability of each point in other directions, rest on that corrected potential.", "left_out": "The energies have no zero-point or thermal part, and no spin–orbit coupling. The cell is neutral, and the surface has no defects but those named."}, "known_errors": ["No measurement on a strained, capped, alloyed or partly covered metal was compared. Against 87 measured barriers on flat faces, mostly of metals, r²SCAN+rVV10's median error is 26% (0.08 eV), more often too high than too low, which misses our mark of 20%. Between cases that share an adatom or a substrate and differ by over 0.1 eV, it has the right order in 169 of 186 pairs, with a mean error of 47% of the mean difference. The measurements have errors too, and those of different laboratories sometimes differ severalfold. On the 67 that all three have, the median errors are 25% in r²SCAN+rVV10, 26% in PBEsol and 19% in RPBE.", "Against 26 measured adsorption energies of metal atoms, nearly all on metals, r²SCAN+rVV10's median error is 26% (0.53 eV; always guessing the measured median gives 15%), and it binds too strongly in 21. That misses our mark of 10%.", "A harder search from other starts, begun on another potential, was made for 24 random cases of this sort. It changed none of 31 barriers by over 0.03 eV, and 2 more had a value in only one of the searches. Rearranged structures are only met by chance, and it met one over 0.1 eV below the usual search's lowest in 1 of those cases. In one its lowest site was 1.6 eV (20%) higher.", "In 15 random cases on flat metals, two more layers with a finer k-mesh and more vacuum changed barriers by a mean of 0.01 eV (2% of their mean size) and at most 0.03 eV, and adsorption energies by a mean of 0.04 eV (1% or less of their mean size) and at most 0.14 eV. In 1 case the larger cell gave no barrier. In one more the two cells' lowest sites were unlike structures, 2.8 eV apart.", "In 11 random cases on flat metals, a wider cell changed barriers by a mean of 0.01 eV (3% of their mean size) and at most 0.07 eV, and adsorption energies by a mean of 0.04 eV (1% of their mean size) and at most 0.11 eV. In one more the two cells' lowest sites were unlike structures, 1.1 eV apart."], "meanings": "An adsorption energy is from the clean slab and the free atom, and is negative where the atom binds. A barrier for hopping is the highest saddle on the lowest route that was found from the adatom's lowest site to a copy of it, less that site's energy. A structure counts as rearranged, and not as a site, if an atom of the slab has left its place, or if the adatom lies over 2 Å below where it would touch the slab from above (by covalent radii). In an exchange the adatom takes a surface atom's place, and that atom becomes the adatom. Its barrier also counts from the lowest site.", "doubts": ["Some of these results are doubtful; see the notes after them."], "energies_eV": {"barrier for exchange with a surface atom": {"r²SCAN+rVV10": 0.781, "PBEsol": 0.758}, "adsorption energy": {"r²SCAN+rVV10": -3.703, "PBEsol": -3.659, "RPBE": -2.773}}, "not_found": ["The barrier for exchange with a surface atom isn't given in RPBE, as RPBE's lowest route slides a whole endless row of the surface, which only so small a cell allows. That route's top lies 0.36 eV above the site.", "The barrier for hopping in the easiest direction isn't given in r²SCAN+rVV10, PBEsol and RPBE, as a structure that it uses has a whole endless row of the surface slid along, which only so small a cell allows."], "agreement_between_methods": ["The adsorption energy spans 0.930 eV among these 3 methods, or 28% of their mean size.", "They agree on the sign of each energy that more than one of them gives."], "rates_per_second": {"about": "At 25, 100, 250 and 400 °C, for crossing one copy of that saddle from the site that its barrier counts from, by transition-state theory with no tunnelling or recrossing. The prefactors haven't been checked against measurements, and an error of 0.1 eV in a barrier changes a rate 49-fold at 25 °C and 5.6-fold at 400 °C.", "exchange with a surface atom": {"prefactor": "6.2e12, 7.8e12, 1.1e13, 1.4e13 (assumed to be kT/h, so these rates may be tenfold off or more)", "r²SCAN+rVV10": "3.9e-1, 2.2e2, 3.3e5, 2.0e7", "PBEsol": "9.6e-1, 4.5e2, 5.4e5, 3.0e7", "fastest_over_slowest": "2.4, 2, 1.7, 1.5"}}, "routes_in_r²SCAN+rVV10": {"barrier for exchange with a surface atom": "On the corrected potential the Cu atom that is pushed out ends 3.8 Å from where the adatom was."}, "sites_and_saddles_in_r²SCAN+rVV10": {"lowest site": {"nearest_neighbours_A": "1 Cu at 2.40, 1 Cu at 2.41, 1 Cu at 2.42, 1 Ir at 2.43", "height_over_the_clean_slab's_outermost_atom_A": 1.5, "most_displaced_atom_of_the_slab": "Cu, by 1.32 Å, with its neighbours 1 Cu at 2.47, 1 Cu at 2.48, 1 Cu at 2.49, 1 Cu at 2.58, 1 Cu at 2.59, 1 Cu at 2.60, 1 Ir at 2.67, 1 Ir at 2.68 Å", "adatom's_Bader_charge_e": 0.08, "adatom's_Hirshfeld_moment_muB": 0.0, "atoms_around_the_adatom_A": "Cu 0.00 0.00 0.00; Cu 1.20 -1.46 -1.48; Cu 1.20 1.50 -1.45; Cu -1.36 -1.38 -1.45; Ir -1.35 1.37 -1.49; Cu -0.07 -0.06 -3.19; Cu -0.11 3.72 -1.20; Cu 2.42 -0.06 -3.21; Cu -2.61 -0.05 -3.22; Cu -0.07 -2.61 -3.25; Cu -0.08 2.48 -3.35; Cu 3.70 -1.32 -1.48"}, "saddle of the hop, whose barrier isn't given": {"energy_over_the_lowest_site_eV": 0.474, "nearest_neighbours_A": "1 Cu at 2.34, 1 Ir at 2.37", "height_over_the_clean_slab's_outermost_atom_A": 1.93, "most_displaced_atom_of_the_slab": "Cu, by 1.33 Å, with its neighbours 1 Cu at 2.47, 2 Cu at 2.48, 1 Cu at 2.57, 1 Cu at 2.62, 1 Cu at 2.63, 1 Ir at 2.68, 1 Ir at 2.69 Å", "adatom's_Bader_charge_e": 0.13, "adatom's_Hirshfeld_moment_muB": 0.0, "adatom's_rough_share_of_the_motion_along_the_path": 0.95, "atoms_around_the_adatom_A": "Cu 0.00 0.00 0.00; Cu -1.28 -0.24 -1.95; Ir 1.30 -0.15 -1.97; Cu 0.04 -2.49 -1.58; Cu -1.23 2.42 -1.89; Cu 1.28 2.49 -1.87; Cu 0.02 1.24 -3.68; Cu 2.51 -2.53 -1.65; Cu -2.53 -2.53 -1.64; Cu 0.02 -1.31 -3.79"}, "saddle of the exchange": {"energy_over_the_lowest_site_eV": 0.781, "nearest_neighbours_A": "1 Cu at 2.26, 1 Cu at 2.32, 1 Ir at 2.35, 1 Cu at 2.50, 1 Cu at 2.62", "height_over_the_clean_slab's_outermost_atom_A": 0.77, "most_displaced_atom_of_the_slab": "Cu, by 1.38 Å, with its neighbours 1 Cu at 2.26, 1 Cu at 2.32, 1 Ir at 2.35, 1 Cu at 2.50, 1 Cu at 2.62 Å", "adatom's_Bader_charge_e": 0.04, "adatom's_Hirshfeld_moment_muB": 0.0, "adatom's_rough_share_of_the_motion_along_the_path": 0.45, "atoms_around_the_adatom_A": "Cu 0.00 0.00 0.00; Cu 1.50 -1.69 0.00; Cu -1.91 -1.09 -0.74; Ir 0.80 2.07 -0.79; Cu -0.51 0.40 -2.42; Cu -1.75 1.82 -0.71; Cu 2.00 0.46 -2.43; Cu -0.49 -2.15 -2.44; Cu 3.41 -0.60 -0.75; Cu 2.01 -2.09 -2.42; Ir 0.71 -3.76 -0.79; Cu 3.29 1.98 -0.76; Cu -2.99 0.39 -2.49; Cu -0.53 2.94 -2.67; Cu -1.78 -3.67 -0.76"}, "other site 1": {"energy_over_the_lowest_site_eV": 0.0, "nearest_neighbours_A": "1 Cu at 2.40, 1 Cu at 2.41, 1 Cu at 2.42, 1 Ir at 2.43", "height_over_the_clean_slab's_outermost_atom_A": 1.5, "most_displaced_atom_of_the_slab": "Cu, by 1.34 Å, with its neighbours 1 Cu at 2.46, 1 Cu at 2.47, 1 Cu at 2.49, 2 Cu at 2.58, 1 Cu at 2.61, 1 Ir at 2.68, 1 Ir at 2.69 Å", "adatom's_Bader_charge_e": 0.08, "adatom's_Hirshfeld_moment_muB": 0.0, "atoms_around_the_adatom_A": "Cu 0.00 0.00 0.00; Cu -1.21 -1.46 -1.48; Cu -1.21 1.50 -1.45; Cu 1.35 -1.38 -1.45; Ir 1.35 1.37 -1.49; Cu 0.06 -0.06 -3.19; Cu 0.10 3.72 -1.20; Cu -2.42 -0.06 -3.21; Cu 2.61 -0.05 -3.22; Cu 0.07 -2.61 -3.25; Cu 0.08 2.48 -3.35; Cu -3.70 -1.32 -1.48"}}, "in_the_other_searches": {"RPBE": {"lowest site": {"nearest_neighbours_A": "1 Ir at 2.48, 2 Cu at 2.49, 1 Cu at 2.50", "size_of_the_adatom's_moment_muB": 0.0}, "saddle of the easiest hop": {"nearest_neighbours_A": "1 Ir at 2.41, 1 Cu at 2.44", "size_of_the_adatom's_moment_muB": 0.0}}}, "clean_surface": {"work_function_eV": {"r²SCAN+rVV10": 5.06, "PBEsol": 5.09, "RPBE": 4.75}, "top_layer's_d_band_centre_from_the_Fermi_level_eV": {"r²SCAN+rVV10": {"Cu": -2.37, "Ir": -1.64}}}, "free_atom": {"moment_muB": {"r²SCAN+rVV10": 1.0, "PBEsol": 1.0, "RPBE": 1.0}}, "notes_on_the_results": {"doubts": ["At the saddle of the exchange an atom far from the adatom has moved by 1.3 Å, so its energy probably depends on the cell's size."]}, "run_times": ["r²SCAN+rVV10 relaxation of a bulk metal in the DFT code (1 atoms): 8 s on 8 vCPUs (AMD EPYC).", "r²SCAN+rVV10 relaxation of a clean slab (80 atoms): 699 s on 16 vCPUs (AMD EPYC).", "search for sites and paths on the learned potential PET-MAD-S v1.6.0 (81 atoms): 3,612 s on 8 vCPUs (AMD EPYC).", "r²SCAN+rVV10 single points that steer the search in the DFT code, 8 runs (81 atoms): 55 to 438 s each on 16 vCPUs (AMD EPYC, Intel Xeon).", "search for sites and paths on the learned potential PET-MAD-S v1.6.0, corrected to the DFT points so far, 14 runs (81 atoms): 691 to 3,157 s each on 16 vCPUs (AMD EPYC, Intel Xeon).", "r²SCAN+rVV10 points that settle a minimum, and its search for lower states, in the DFT code, 2 runs (81 atoms): 593 to 920 s each on 16 vCPUs (AMD EPYC, Intel Xeon).", "r²SCAN+rVV10 points that settle a saddle, and its search for lower states, in the DFT code, 5 runs (81 atoms): 644 to 1,408 s each on 16 vCPUs (AMD EPYC, Intel Xeon).", "r²SCAN+rVV10 single point of a clean slab, with the search for lower states, in the DFT code (80 atoms): 666 s on 16 vCPUs (AMD EPYC).", "r²SCAN+rVV10 states of a free atom in the DFT code (1 atoms): 40 s on 8 vCPUs (AMD EPYC).", "r²SCAN+rVV10 single points for the adatom's vibrations in the DFT code, 2 runs (81 atoms): 365 to 372 s each on 16 vCPUs (AMD EPYC, Intel Xeon).", "PBEsol relaxation of a bulk metal in the DFT code (1 atoms): 7 s on 8 vCPUs (AMD EPYC).", "PBEsol relaxation of a clean slab, 2 runs (80 atoms): 27 to 272 s each on 16 vCPUs (AMD EPYC, Intel Xeon).", "PBEsol single point of a clean slab, with the search for lower states, in the DFT code (80 atoms): 340 s on 16 vCPUs (Intel Xeon).", "PBEsol states of a free atom in the DFT code (1 atoms): 11 s on 8 vCPUs (AMD EPYC).", "PBEsol points that settle a minimum, and its search for lower states, in the DFT code, 2 runs (81 atoms): 278 to 324 s each on 16 vCPUs (AMD EPYC, Intel Xeon).", "PBEsol points that settle a saddle, and its search for lower states, in the DFT code, 4 runs (81 atoms): 245 to 581 s each on 16 vCPUs (AMD EPYC, Intel Xeon).", "RPBE relaxation of a bulk metal in the DFT code (1 atoms): 6 s on 8 vCPUs (AMD EPYC).", "RPBE relaxation of a clean slab, 2 runs (80 atoms): 21 to 402 s each on 16 vCPUs (AMD EPYC, Intel Xeon).", "RPBE single point of a clean slab, with the search for lower states, in the DFT code (80 atoms): 350 s on 16 vCPUs (AMD EPYC).", "RPBE states of a free atom in the DFT code (1 atoms): 11 s on 8 vCPUs (AMD EPYC).", "RPBE points that settle a minimum, and its search for lower states, in the DFT code, 3 runs (81 atoms): 374 to 1,269 s each on 16 vCPUs (AMD EPYC, Intel Xeon).", "RPBE points that settle a saddle, and its search for lower states, in the DFT code, 6 runs (81 atoms): 288 to 869 s each on 16 vCPUs (AMD EPYC, Intel Xeon).", "RPBE single points that steer the search in the DFT code, 7 runs (81 atoms): 47 to 412 s each on 16 vCPUs (AMD EPYC, Intel Xeon, Intel Xeon 6975P-C).", "RPBE single points that steer the search in the DFT code, 2 runs (81 atoms): 14 to 16 s each on one H100.", "RPBE points that settle a saddle, and its search for lower states, in the DFT code, 2 runs (81 atoms): 44 to 46 s each on one H100.", "RPBE points that settle a minimum, and its search for lower states, in the DFT code (81 atoms): 48 s on one H100.", "r²SCAN+rVV10 relaxation of a clean slab (80 atoms): 18 s on one H100.", "r²SCAN+rVV10 single point of a clean slab, with the search for lower states, in the DFT code (80 atoms): 45 s on one H100.", "PBEsol relaxation of a clean slab (80 atoms): 11 s on one H100.", "PBEsol single point of a clean slab, with the search for lower states, in the DFT code (80 atoms): 20 s on one H100.", "RPBE relaxation of a clean slab (80 atoms): 10 s on one H100.", "RPBE single point of a clean slab, with the search for lower states, in the DFT code (80 atoms): 21 s on one H100."]}